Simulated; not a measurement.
{"formula": "Y2ZrIr2In3", "space_group": "Amm2", "property": "electric field gradients and quadrupole couplings", "method": {"name": "r²SCAN", "program": "dft", "known_error": "These runs use's own PAW data, which differ from the ground state's."}, "notes": ["The gradients are for atoms at rest. Vzz is the tensor's principal value of largest size. A coupling is the size of eQVzz/h, for the isotope's tabulated quadrupole moment Q (Stone, IAEA, INDC(NDS)-0833, 2021). A site's number counts its element's sites in the structure's order.", "Spin–orbit coupling is left out, which can move the gradients at and beside Ir and In. In our tests it moved some heavy elements' by next to nothing, and Bi's in Bi₂Se₃ by over half."], "caution": "Some of these results are doubtful; see the notes after them.", "values": {"sites": {"Y": {"Vzz_1e21_V_per_m2": 8.5, "asymmetry": 0.29}, "Zr": {"Vzz_1e21_V_per_m2": 11.2, "asymmetry": 0.08, "isotope": "91Zr", "quadrupole_coupling_size_MHz": 47.6, "highest_NQR_line_MHz": 14.3}, "Ir": {"Vzz_1e21_V_per_m2": 27.2, "asymmetry": 0.62, "Vzz_axis": "along a", "isotope": "191Ir", "quadrupole_coupling_size_MHz": 536, "highest_NQR_line_MHz": 285}, "In1": {"Vzz_1e21_V_per_m2": -8.42, "asymmetry": 0.98, "isotope": "115In", "quadrupole_coupling_size_MHz": 157, "highest_NQR_line_MHz": 24.0}, "In2": {"Vzz_1e21_V_per_m2": -11.2, "asymmetry": 0.65, "isotope": "115In", "quadrupole_coupling_size_MHz": 209, "highest_NQR_line_MHz": 33.6}}}, "structure": {"cell": {"a": 3.517, "b": 13.088, "c": 7.641}, "sites": [["Y", "4d", 0, 0.2101, 0], ["Zr", "2a", 0, 0, 0.3582], ["Ir", "4e", 0.5, 0.1557, 0.2942], ["In", "2b", 0.5, 0, 0.0217], ["In", "4e", 0.5, 0.1143, 0.6686]], "relaxed_in": "r²SCAN", "starting_structure": "a calculated one from the Open Quantum Materials Database"}, "ground_state": {"method": "r²SCAN", "program": "dft", "energy_above_hull_meV_per_atom": 64, "magnetic_order": "none"}, "notes_on_the_results": {"notes": ["By Löwdin's projections in the DFT code, Ir's d orbitals hold 8.14 electrons, and dxy + dx²−y² − (dxz + dyz)/2 − dz² is +0.04, with z along the axis of Vzz. These counts move charge from anions to cations, so they compare only between sites with like neighbours, and to about 0.03 electron. A positive imbalance makes Vzz more positive, but uneven p orbitals, which aren't counted, often outweigh it.", "The gradient at Ir is less sure than the known error says.", "At Y, Zr, In1 and In2, a coarser mesh of k-points may change the gradient by up to a quarter, or by 0.04 × 10²¹ V/m² where it is small.", "Where the asymmetry is near 1, Vzz's sign and axis say little."]}, "run_times": {"this_property": ["r²SCAN single point with electric field gradients (8 atoms, 2,304 k-points): 2.7 min on 4 vCPUs (Intel Xeon).", "r²SCAN single point with electric field gradients on a coarser k-mesh as a check (8 atoms, 1,080 k-points): 2.2 min on 4 vCPUs (Intel Xeon).", "r²SCAN single point (8 atoms, 528 k-points): 46 s on 4 vCPUs (AMD EPYC).", "Together these used 23 vCPU-minutes."]}}